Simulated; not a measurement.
{"series": "Guests put into the same voids of amorphous WN, in which only the guest changes", "guest": "Pd", "host": "amorphous WN", "what": "One extra Pd atom, put in turn into each cell's roomiest void and the roomiest that lies 4.5 Å or more from that, and the lowest way that was found out of the place in which it comes to rest. That can be the site of a host atom, which it has pushed away. These are single hops, often uphill or with neighbours moving too, and not a path across the film.", "method": "Plane-wave PAW DFT in our DFT code, in neutral cells at the host's own lattice, with a Gaussian smearing of 0.1 eV and no vibrational terms. r²SCAN relaxed the atoms to about 0.025 eV/Å, and ran climbing-image elastic bands to 0.06, at the one k-point (¼, ¼, ¼) and without the program's default test that a top has only one unstable direction. Its energies are single points with a search for lower electronic states, on a shifted 2×2×2 mesh, with a smooth cutoff centred on 510 eV, and are extrapolated to no smearing. PBEsol and RPBE have the same structures, scaled to the host's volume in that functional, with no relaxation or search of their own, so a very low barrier can come out negative. They start from r²SCAN's state, or for a foreign guest from V to Ni afresh, with a moment on it.", "search": "The learned potential PET-MAD-S 1.6 let the guest fall, up to six times, to any lower state that it found within 2 Å or behind a barrier under 0.3 eV. It then pulled it in up to 16 directions until it rested in a well 2 Å or more away, and relaxed up to six of those paths. r²SCAN ran up to four of the lowest. From r²SCAN's start, another learned potential then made bands to up to 32 points around the guest, and r²SCAN ran up to three of the lowest. Where r²SCAN met a lower start, both searches proposed again from there, for up to six rounds in all. r²SCAN's lowest band from the last start that moves the guest 1.8 Å or more is given, with any that ends in a well preferred. In 3 of the voids a like guest's result pointed to a much lower path or site, so its path, or its whole structure with this guest in its place, was tried too, with more rounds from any lower start. ", "definitions": "The solution energy is the cell's with the guest, less the host's and that of an atom of the guest's element. Where the host relaxed to a lower state once the guest was taken out, that state is the reference (host_settled_by_eV). The barrier is the path's top over its start, and the top over the element is the sum of those two. Any settling of the glass along the path counts in its top and end. Where the guest's resting place includes the chief moves of a still lower state, which the same cell reached once a guest was taken out in another run, that one is the reference (host_settled_in_another_run_by_eV). An element's reference is its crystal, relaxed in each functional: face-centred cubic Pd (μB an atom: 0.4 in r²SCAN, 0.2 in PBEsol, 0.4 in RPBE, though the real metal is no magnet). A rate is (kT/h) exp(−barrier/kT), with that prefactor assumed, for a guest that is already at the start. It ignores the hop back, and so is no rate of diffusion. Neighbours lie within 0.45 Å of the sum of the two covalent radii. Charges and volumes are Bader's, and are null where the program warned of unstable basins at or beside the guest, and for Be, whose charges proved erratic. Moments are Hirshfeld's, and in a host that is otherwise no magnet a small one on the cell alone may be an artefact. atoms_near lists those within 3.6 Å of the guest, by their x, y and z from it in Å. band is at the one k-point, and gives each image's distance of the guest from its start in Å, and its energy in eV. Of the other bands, an unfinished one was usually stopped as too high, so its top is no saddle, and one to no well ends under 0.05 eV below its top. band's_warnings are the program's own codes. estimated_change_at_a_relaxed_volume_eV comes from the pressures and the bulk modulus, and isn't included in any value.", "lab_check": "This missed its check. It rests on three loose measurements of Cu's activation energy, with a mark of 25% on average. The last probably includes the energy of solution, and our mean top over the element is 58% under it. We found no value that we could use for amorphous Ta–N, Ta–Si–N, Ti–Si–N, W–N or a carbide. In 32 scored cases in metallic glasses the same barrier was on average 53% off, and too low in all. So these single hops' barriers and rates shouldn't be taken for those of long-range diffusion. No solution energy was checked.", "known_errors": "Sites differ, so in nitrides and carbides a case's mean solution energy has a standard error of about 0.24 eV (34% of its typical size), and its mean barrier one of 0.23 eV (18%). In other hosts those are 0.16 eV (26%) and 0.18 eV (16%). A missed path leaves a barrier too high, and a missed site leaves a solution energy too high and usually its barrier too low. A settling of the glass that no run exposed counts as binding, and leaves a solution energy too low. The later rounds of the search lowered the first round's top by over 0.1 eV in 161 of 791 voids. In 5% of hops the motion across the top is chiefly the host's, so the barrier of the guest's own step may differ. In 15 cases, a search twice as hard from another seed moved 90 solution energies by a mean of 0.24 eV (31% of their mean size): 22 down and 14 up by over 0.1 eV, and at worst by 2.0. It moved 88 barriers by a mean of 0.29 eV (22% of their mean size): 22 down and 24 up by over 0.1 eV, and at worst by 2.5. It moved those 15 cases' mean barriers by a mean of 0.16 eV (12% of their mean size). Going from the one k-point to the mesh moved 1309 barriers of voids and vacancies by a mean of 0.05 eV (5% of their mean size), and a 3×3×3 mesh then moved 16 voids' barriers by a mean of 0.02 eV (1% of their mean size). VASP's r²SCAN, on the same structures, differed from 23 barriers by a mean of 0.005 eV (0.5% of their mean size). The test of a top's order left 13 voids' barriers unchanged, 12 of them in metallic glasses. Three more, in trial cells of nitrides, gave no comparison, as the repeat found a lower start. No larger cell was tried.", "the_host": {"cells": "3 periodic cells with no surface, chosen from four or five for a low energy and no strong Bragg peak, though so small a cell can be partly ordered or demixed. Learned potentials quenched them from the melt (NEP89, under 1 GPa, at about 200 and 500 K/ps; PET-MAD-S 1.6 at about 300 K/ps), with springs to keep hot anions from pairing. The learned PET-MAD-S 1.6 annealed each briefly and kept whichever of 360 or more local disturbances, swaps of unlike atoms among them, lowered it, and r²SCAN relaxed it to about zero stress. Such a glass can still settle further, and a deposited film can be more porous, less pure or crystalline.", "atoms_in_a_cell": {"N": 56, "W": 56}, "in_r²SCAN_without_spin": {"density_g_cm3": 14.01, "one_cell's_rough_bulk_modulus_GPa": 280, "states_at_the_Fermi_level_per_eV_and_atom": 0.3, "mean_Bader_charges_e": {"N": -1.47, "W": 1.47}}}, "over_the_voids": {"solution_energy_eV": {"count": 6, "mean": {"r²SCAN": 0.63, "PBEsol": 0.36, "RPBE": 0.83}, "r²SCAN's_range": [1.32], "r²SCAN's_standard_error": 0.27, "methods'_agreement_beyond_0.05_eV": {"on_each_member's_sign": {"agree": 5, "disagree": 1}, "on_each_pair's_order": {"agree": 11, "disagree": 3, "too_close_to_tell": 1}}}, "barrier_eV": {"count": 6, "mean": {"RPBE": 1.35}, "r²SCAN's_standard_error": 0.17, "methods'_agreement_beyond_0.05_eV": {"on_each_member's_sign": {"agree": 6, "disagree": 0}, "on_each_pair's_order": {"agree": 10, "disagree": 4, "too_close_to_tell": 1}}}, "top_over_the_element_eV": {"count": 6, "mean": {"r²SCAN": 2.15, "PBEsol": 1.78, "RPBE": 2.18}, "r²SCAN's_range": [1.42], "r²SCAN's_standard_error": 0.19, "methods'_agreement_beyond_0.05_eV": {"on_each_member's_sign": {"agree": 6, "disagree": 0}, "on_each_pair's_order": {"agree": 11, "disagree": 2, "too_close_to_tell": 2}}}}, "voids": [{"cell": 1, "solution_energy_eV": {"PBEsol": 0.69, "RPBE": 1.33}, "barrier_eV": {"RPBE": 1.36}, "top_over_the_element_eV": {"PBEsol": 2.12, "RPBE": 2.69}, "end_over_start_eV": {"PBEsol": 0.77, "RPBE": 0.7}, "log10_of_the_hop's_rate_per_s": {"100 °C": {"r²SCAN": -9.2, "PBEsol": -6.4, "RPBE": -5.5, "spread": 3.7}, "400 °C": {"r²SCAN": 0.9, "PBEsol": 2.4, "RPBE": 3.0, "spread": 2.1}}, "host_settled_in_another_run_by_eV": {"r²SCAN": 0.11}, "in_r²SCAN": {"start's_distance_from_the_void_Å": 1.1, "at_the_start": {"neighbours": {"N": {"count": 2, "shortest_Å": 2.34, "mean_Å": 2.42}, "W": {"count": 7, "shortest_Å": 2.66, "mean_Å": 2.92}}, "charge_e": -0.07, "volume_Å³": 16.6, "moment_μB": 0.0}, "host_atoms_displaced_over_1_Å_at_the_start": {"N": 1}, "rise_in_the_cell's_pressure_on_insertion_GPa": 0.65, "estimated_change_at_a_relaxed_volume_eV": {"solution_energy": -0.01, "barrier": -0.07}, "at_the_top": {"neighbours": {"N": {"count": 4, "shortest_Å": 2.14, "mean_Å": 2.31}, "W": {"count": 5, "shortest_Å": 2.64, "mean_Å": 2.93}}, "charge_e": 0.28, "volume_Å³": 16.1, "moment_μB": 0.0}, "moving_most_across_the_top": "the guest", "at_the_end": {"neighbours": {"N": {"count": 2, "shortest_Å": 2.15, "mean_Å": 2.27}, "W": {"count": 6, "shortest_Å": 2.59, "mean_Å": 2.78}}, "charge_e": -0.14, "volume_Å³": 16.4, "moment_μB": 0.0}, "jump_Å": 3.98, "neighbours_left_behind": 8, "other_atoms_that_moved_over_1_Å": ["W 1.2"], "band": [[0.0, 0.0], [0.0, 0.18], [0.1, 0.56], [0.1, 0.5], [0.1, 0.38], [0.0, 0.48], [1.2], [2.1, 1.54], [2.8, 1.68], [3.5], [4.0, 0.97]], "other_bands'_tops_eV": ["2.84", "2.82 (unfinished)"], "proposed_paths_that_gave_no_band": 3, "moved_with_spin": false, "rise_in_the_cell's_pressure_from_start_to_top_GPa": 1.41}}, {"cell": 1, "solution_energy_eV": {"r²SCAN": 1.32, "PBEsol": 0.83, "RPBE": 1.35}, "barrier_eV": {"r²SCAN": 1.14, "PBEsol": 1.2, "RPBE": 1.11}, "top_over_the_element_eV": {"r²SCAN": 2.46, "PBEsol": 2.03, "RPBE": 2.45}, "end_over_start_eV": {"r²SCAN": 0.62, "PBEsol": 0.83, "RPBE": 0.64}, "log10_of_the_hop's_rate_per_s": {"100 °C": {"r²SCAN": -2.5, "PBEsol": -3.3, "RPBE": -2.1, "spread": 1.2}, "400 °C": {"r²SCAN": 4.6, "PBEsol": 4.2, "RPBE": 4.9, "spread": 0.7}}, "host_settled_by_eV": {"r²SCAN": 0.16}, "in_r²SCAN": {"start's_distance_from_the_void_Å": 0.2, "at_the_start": {"neighbours": {"N": {"count": 2, "shortest_Å": 2.08, "mean_Å": 2.17}, "W": {"count": 10, "shortest_Å": 2.62, "mean_Å": 2.95}}, "charge_e": -0.09, "volume_Å³": 14.4, "moment_μB": 0.0}, "host_atoms_displaced_over_1_Å_at_the_start": {"N": 1}, "rise_in_the_cell's_pressure_on_insertion_GPa": 1.24, "estimated_change_at_a_relaxed_volume_eV": {"solution_energy": -0.04, "barrier": -0.02}, "at_the_top": {"neighbours": {"N": {"count": 3, "shortest_Å": 2.01, "mean_Å": 2.18}, "W": {"count": 5, "shortest_Å": 2.58, "mean_Å": 2.74}}, "charge_e": 0.21, "volume_Å³": 15.4, "moment_μB": 0.0, "atoms_near": "N -0.64 -1.81 0.60; N 0.44 1.74 -0.95; N -2.27 0.21 -1.06; N -1.76 1.22 1.44; W -2.30 -0.76 0.88; W 2.26 -0.88 0.93; W 2.27 0.93 -0.84; W -1.04 1.42 -2.35; W -0.66 2.87 0.42; N -0.40 -1.96 -2.22; N 2.18 -0.38 -2.23; N 1.01 2.65 1.53; N 2.09 -2.56 -0.04; N 2.12 0.18 2.58; W -1.42 -3.13 -0.77; W -3.15 1.71 -0.03"}, "moving_most_across_the_top": "the guest", "at_the_end": {"neighbours": {"N": {"count": 4, "shortest_Å": 2.12, "mean_Å": 2.21}, "W": {"count": 7, "shortest_Å": 2.64, "mean_Å": 2.82}}, "charge_e": 0.09, "volume_Å³": 14.1, "moment_μB": 0.0}, "jump_Å": 3.26, "neighbours_left_behind": 9, "other_atoms_that_moved_over_1_Å": [], "band": [[0.0, 0.0], [0.7, 0.46], [1.1, 0.49], [1.8, 1.03], [2.3, 1.11], [2.7, 0.83], [3.2, 1.05], [3.2, 0.38], [3.2, 0.48], [3.3, 0.5], [3.3, 0.56]], "band's_warnings": ["neb_end_point"], "other_bands'_tops_eV": ["1.42", "1.43", "1.62 (unfinished)"], "proposed_paths_that_gave_no_band": 1, "moved_with_spin": false, "rise_in_the_cell's_pressure_from_start_to_top_GPa": 0.44}}, {"cell": 2, "doubts": ["Some of these results are doubtful; see the notes after them."], "solution_energy_eV": {"r²SCAN": 0.96, "PBEsol": 0.97, "RPBE": 1.16}, "end_over_start_eV": {"PBEsol": 0.25, "RPBE": 0.41}, "log10_of_the_hop's_rate_per_s": {"100 °C": {"r²SCAN": -6.4, "PBEsol": -2.4, "RPBE": -4.6, "spread": 4.0}, "400 °C": {"r²SCAN": 2.5, "PBEsol": 4.7, "RPBE": 3.5, "spread": 2.2}}, "host_settled_in_another_run_by_eV": {"r²SCAN": 1.41}, "in_r²SCAN": {"start's_distance_from_the_void_Å": 0.7, "at_the_start": {"neighbours": {"N": {"count": 2, "shortest_Å": 2.09, "mean_Å": 2.17}, "W": {"count": 6, "shortest_Å": 2.63, "mean_Å": 2.83}}, "charge_e": -0.09, "volume_Å³": 17.5, "moment_μB": 0.0}, "host_atoms_displaced_over_1_Å_at_the_start": {"N": 2, "W": 2}, "rise_in_the_cell's_pressure_on_insertion_GPa": 1.6, "estimated_change_at_a_relaxed_volume_eV": {"solution_energy": -0.1, "barrier": -0.03}, "at_the_top": {"neighbours": {"N": {"count": 2, "shortest_Å": 2.02, "mean_Å": 2.15}, "W": {"count": 7, "shortest_Å": 2.68, "mean_Å": 2.87}}, "charge_e": -0.08, "volume_Å³": 16.5, "moment_μB": 0.0}, "moving_most_across_the_top": "N, 2.3 Å from the guest", "at_the_end": {"neighbours": {"N": {"count": 1, "shortest_Å": 2.04, "mean_Å": 2.04}, "W": {"count": 6, "shortest_Å": 2.62, "mean_Å": 2.76}}, "charge_e": -0.27, "volume_Å³": 17.2, "moment_μB": 0.0}, "jump_Å": 2.73, "neighbours_left_behind": 6, "other_atoms_that_moved_over_1_Å": ["N 1.7"], "band": [[0.0, 0.0], [0.5, 0.19], [1.1, 0.3], [1.7, 0.6], [2.2, 0.78], [2.4, 0.77], [2.5, 0.81], [2.7, 0.99], [2.8], [2.7, 0.23]], "other_bands'_tops_eV": ["1.32", "1.32", "1.63 (unfinished)", "1.91 (unfinished)"], "proposed_paths_that_gave_no_band": 2, "moved_with_spin": false, "rise_in_the_cell's_pressure_from_start_to_top_GPa": 0.34}, "notes_on_the_results": {"doubts": ["The motion across the top is chiefly that of other atoms, so the barrier of the hopping atom's own step may differ."]}}, {"cell": 2, "solution_energy_eV": {"PBEsol": -0.56, "RPBE": 0.26}, "barrier_eV": {"PBEsol": 1.9, "RPBE": 2.08}, "top_over_the_element_eV": {"PBEsol": 1.35, "RPBE": 2.34}, "end_over_start_eV": {"RPBE": 1.46}, "log10_of_the_hop's_rate_per_s": {"100 °C": {"r²SCAN": -16.9, "PBEsol": -12.8, "RPBE": -15.2, "spread": 4.1}, "400 °C": {"r²SCAN": -3.4, "PBEsol": -1.1, "RPBE": -2.4, "spread": 2.3}}, "host_settled_in_another_run_by_eV": {"r²SCAN": 0.17}, "in_r²SCAN": {"start's_distance_from_the_void_Å": 1.1, "at_the_start": {"neighbours": {"N": {"count": 1, "shortest_Å": 2.21, "mean_Å": 2.21}, "W": {"count": 7, "shortest_Å": 2.49, "mean_Å": 2.98}}, "charge_e": -0.34, "volume_Å³": 19.1, "moment_μB": 0.0}, "host_atoms_displaced_over_1_Å_at_the_start": {"N": 3, "W": 2}, "rise_in_the_cell's_pressure_on_insertion_GPa": -0.28, "estimated_change_at_a_relaxed_volume_eV": {"solution_energy": 0.01, "barrier": -0.06}, "at_the_top": {"neighbours": {"N": {"count": 1, "shortest_Å": 2.23, "mean_Å": 2.23}, "W": {"count": 5, "shortest_Å": 2.44, "mean_Å": 2.77}}, "charge_e": -0.42, "volume_Å³": 21.4, "moment_μB": 0.0}, "moving_most_across_the_top": "the guest", "at_the_end": {"neighbours": {"N": {"count": 1, "shortest_Å": 2.14, "mean_Å": 2.14}, "W": {"count": 9, "shortest_Å": 2.5, "mean_Å": 2.89}}, "charge_e": -0.62, "volume_Å³": 20.0, "moment_μB": 0.0}, "jump_Å": 2.51, "neighbours_left_behind": 5, "other_atoms_that_moved_over_1_Å": ["W 1.3"], "band": [[0.0, 0.0], [0.2, 0.1], [0.3, 1.13], [0.4], [0.4, 1.05], [0.4, 0.99], [0.5, 1.04], [0.9, 1.59], [1.6, 2.17], [2.1, 1.79], [2.5, 1.53]], "other_bands'_tops_eV": ["2.30", "3.86 (unfinished)", "5.34 (unfinished)"], "moved_with_spin": false, "rise_in_the_cell's_pressure_from_start_to_top_GPa": 1.02}}, {"cell": 3, "doubts": ["Some of these results are doubtful; see the notes after them."], "solution_energy_eV": {"PBEsol": 0.49, "RPBE": 0.96}, "barrier_eV": {"PBEsol": 1.24, "RPBE": 1.06}, "top_over_the_element_eV": {"PBEsol": 1.73}, "end_over_start_eV": {"PBEsol": 0.43, "RPBE": 0.15}, "log10_of_the_hop's_rate_per_s": {"100 °C": {"r²SCAN": -2.0, "PBEsol": -3.9, "RPBE": -1.4, "spread": 2.5}, "400 °C": {"r²SCAN": 4.9, "PBEsol": 3.8, "RPBE": 5.2, "spread": 1.4}}, "in_r²SCAN": {"start's_distance_from_the_void_Å": 1.3, "at_the_start": {"neighbours": {"N": {"count": 2, "shortest_Å": 2.01, "mean_Å": 2.05}, "W": {"count": 6, "shortest_Å": 2.69, "mean_Å": 2.82}}, "charge_e": 0.16, "volume_Å³": 15.0, "moment_μB": 0.0}, "host_atoms_displaced_over_1_Å_at_the_start": {}, "rise_in_the_cell's_pressure_on_insertion_GPa": 1.34, "estimated_change_at_a_relaxed_volume_eV": {"solution_energy": -0.03, "barrier": -0.04}, "at_the_top": {"neighbours": {"N": {"count": 3, "shortest_Å": 2.08, "mean_Å": 2.18}, "W": {"count": 7, "shortest_Å": 2.79, "mean_Å": 2.93}}, "charge_e": 0.21, "volume_Å³": 15.0, "moment_μB": 0.0}, "moving_most_across_the_top": "W, 3.7 Å from the guest", "at_the_end": {"neighbours": {"N": {"count": 2, "shortest_Å": 2.0, "mean_Å": 2.04}, "W": {"count": 6, "shortest_Å": 2.59, "mean_Å": 2.86}}, "charge_e": -0.04, "volume_Å³": 17.0, "moment_μB": 0.0}, "jump_Å": 2.28, "neighbours_left_behind": 4, "other_atoms_that_moved_over_1_Å": ["W 1.9", "N 1.0"], "band": [[0.0, 0.0], [0.1, 0.09], [0.2, 0.29], [0.4], [0.2, 0.93], [0.2, 0.71], [0.1, 0.0], [0.3, 0.25], [0.5, 0.51], [1.5, 0.68], [2.3, 0.46]], "band's_warnings": ["neb_end_point"], "other_bands'_tops_eV": ["1.28", "2.43 (unfinished)", "3.97 (unfinished)"], "moved_with_spin": false, "rise_in_the_cell's_pressure_from_start_to_top_GPa": 0.72}, "notes_on_the_results": {"doubts": ["The motion across the top is chiefly that of other atoms, so the barrier of the hopping atom's own step may differ."]}}, {"cell": 3, "solution_energy_eV": {"PBEsol": -0.29, "RPBE": -0.05}, "barrier_eV": {"r²SCAN": 1.62, "PBEsol": 1.65, "RPBE": 1.18}, "top_over_the_element_eV": {"r²SCAN": 1.42, "PBEsol": 1.36, "RPBE": 1.13}, "end_over_start_eV": {"r²SCAN": 1.56, "PBEsol": 1.57, "RPBE": 1.14}, "log10_of_the_hop's_rate_per_s": {"100 °C": {"r²SCAN": -9.0, "PBEsol": -9.3, "RPBE": -3.1, "spread": 6.2}, "400 °C": {"r²SCAN": 1.0, "PBEsol": 0.8, "RPBE": 4.3, "spread": 3.5}}, "host_settled_by_eV": {"r²SCAN": 0.14}, "in_r²SCAN": {"start's_distance_from_the_void_Å": 2.1, "at_the_start": {"neighbours": {"N": {"count": 2, "shortest_Å": 2.16, "mean_Å": 2.17}, "W": {"count": 7, "shortest_Å": 2.64, "mean_Å": 2.78}}, "charge_e": -0.38, "volume_Å³": 16.9, "moment_μB": 0.0}, "host_atoms_displaced_over_1_Å_at_the_start": {"N": 1, "W": 1}, "rise_in_the_cell's_pressure_on_insertion_GPa": 2.38, "estimated_change_at_a_relaxed_volume_eV": {"solution_energy": -0.1, "barrier": -0.25}, "at_the_top": {"neighbours": {"N": {"count": 2, "shortest_Å": 1.98, "mean_Å": 2.14}, "W": {"count": 6, "shortest_Å": 2.53, "mean_Å": 2.95}}, "charge_e": -0.08, "volume_Å³": 17.7, "moment_μB": 0.0}, "moving_most_across_the_top": "the guest", "at_the_end": {"neighbours": {"N": {"count": 2, "shortest_Å": 1.96, "mean_Å": 2.03}, "W": {"count": 5, "shortest_Å": 2.57, "mean_Å": 2.75}}, "charge_e": -0.04, "volume_Å³": 17.1, "moment_μB": 0.0}, "jump_Å": 1.97, "neighbours_left_behind": 6, "other_atoms_that_moved_over_1_Å": ["W 1.1"], "band": [[0.0, 0.0], [0.1, 0.14], [0.3, 0.18], [0.7, 0.37], [0.8, 0.46], [0.8, 0.4], [0.8, 0.27], [0.9, 0.61], [1.1, 1.01], [1.6, 1.56], [2.0, 1.45]], "other_bands'_tops_eV": ["3.02 (unfinished)", "4.07 (unfinished)", "6.23 (unfinished)"], "proposed_paths_that_gave_no_band": 1, "moved_with_spin": false, "rise_in_the_cell's_pressure_from_start_to_top_GPa": 2.3}}], "run_times": ["a search for paths on the learned potential PET-MAD-S 1.6 (113 atoms): 5,095 s on 16 vCPUs (AMD EPYC).", "r²SCAN relaxations and elastic bands in our DFT code, for a guest in a void, 19 runs (113 atoms): 19 to 125 s each on one H200.", "searches for saddles and their ends with a learned potential, and not DFT, 12 runs (113 atoms): 34 to 146 s each on one shared H100.", "a search for paths on the learned potential PET-MAD-S 1.6, 8 runs (113 atoms): 905 to 1,830 s each on 4 vCPUs (AMD EPYC, Intel Xeon).", "searches for lower electronic states, and single points in r²SCAN, PBEsol and RPBE, in our DFT code, 5 runs (112 to 113 atoms): 28 to 96 s each on one H200.", "r²SCAN relaxations and elastic bands in our DFT code, for a guest in a void, 12 runs (113 atoms): 38 to 62 s each on one H100.", "searches for lower electronic states, and single points in r²SCAN, PBEsol and RPBE, in our DFT code, 7 runs (112 to 113 atoms): 29 to 82 s each on one H100.", "r²SCAN relaxation of an element's crystal in our DFT code (1 atoms): 9 s on 8 vCPUs (AMD EPYC).", "PBEsol relaxation of an element's crystal in our DFT code (1 atoms): 9 s on 8 vCPUs (AMD EPYC).", "RPBE relaxation of an element's crystal in our DFT code (1 atoms): 8 s on 8 vCPUs (AMD EPYC)."]}